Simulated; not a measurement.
{"formula": "W3Mn3C", "space_group": "Fd-3m", "property": "electric field gradients and quadrupole couplings", "method": {"name": "r²SCAN", "program": "dft", "known_error": "In our tests on 74 crystals, none a known magnet or with a U, 83 quadrupole couplings lay typically 10% from the measured ones, but small ones can be far off, and in four salts with nearly degenerate d orbitals Fe's Mössbauer splittings were mostly 1.6 to 3 times too large."}, "notes": ["The gradients are for atoms at rest. Vzz is the tensor's principal value of largest size. A coupling is the size of eQVzz/h, for the isotope's tabulated quadrupole moment Q (Stone, IAEA, INDC(NDS)-0833, 2021). A site's number counts its element's sites in the structure's order.", "Spin–orbit coupling is left out, which can move the gradients at and beside W. In our tests it moved some heavy elements' by next to nothing, and Bi's in Bi₂Se₃ by over half.", "We haven't compared a gradient at W with measurement, so the known error doesn't cover it.", "The gradients are those of the magnetic state, whose order, uneven filling of the orbitals or slight distortion can give a site a gradient or an asymmetry that the structure's symmetry forbids. Where it makes a site's atoms differ, the largest is given. An NQR line leaves out the hyperfine field of that order, which would split it.", "The remaining notes are on the crystal's structure and ground state.", "r²SCAN can give a metal moments that are too large, or that the real one lacks, and can choose the wrong order."], "caution": "Some of these results are doubtful; see the notes after them.", "structure": {"origin_choice": 2, "cell": {"a": 11.264}, "sites": [["W", "48f", 0.4353, 0.125, 0.125], ["Mn", "16c", 0, 0, 0], ["Mn", "32e", 0.2079, 0.2079, 0.2079], ["C", "16d", 0.5, 0.5, 0.5]], "relaxed_in": "r²SCAN", "starting_structure": "a calculated one from the Materials Project"}, "values": {"sites": {"W": {"Vzz_1e21_V_per_m2": -12.1, "asymmetry": 0.96}, "Mn1": {"Vzz_1e21_V_per_m2": -2.05, "asymmetry": 0.0, "Vzz_axis": "along ⟨111⟩", "isotope": "55Mn", "quadrupole_coupling_size_MHz": 16.3, "highest_NQR_line_MHz": 4.9}, "Mn2": {"Vzz_1e21_V_per_m2": -1.97, "asymmetry": 0.0, "Vzz_axis": "along ⟨111⟩", "isotope": "55Mn", "quadrupole_coupling_size_MHz": 15.7, "highest_NQR_line_MHz": 4.71}, "C": {"Vzz_1e21_V_per_m2": 0.12, "asymmetry": 0.0}}}, "ground_state": {"method": "r²SCAN", "program": "dft", "energy_above_hull_meV_per_atom": 68, "magnetic_order": "ferrimagnetic"}, "notes_on_the_results": {"notes": ["By Löwdin's projections, Mn1's d orbitals hold 5.76 electrons, and dxy + dx²−y² − (dxz + dyz)/2 − dz² is −0.05, with z along the axis of Vzz; Mn2's d orbitals hold 5.71 electrons, and dxy + dx²−y² − (dxz + dyz)/2 − dz² is −0.09, with z along the axis of Vzz. These counts move charge from anions to cations, so they compare only between sites with like neighbours, and to about 0.03 electron. A positive imbalance makes Vzz more positive, but uneven p orbitals, which aren't counted, often outweigh it.", "At W and C, a coarser mesh of k-points may change the gradient by up to a quarter, or by 0.04 × 10²¹ V/m² where it is small.", "Where the asymmetry is near 1, Vzz's sign and axis say little."]}, "run_times": {"this_property": ["r²SCAN single point with electric field gradients, 2 runs (28 atoms, spin-polarised): 45 s (6×6×6 k-mesh) and 58 s (7×7×7 k-mesh) on 16 vCPUs (AMD EPYC).", "r²SCAN single point (28 atoms, 7×7×7 k-mesh, spin-polarised): 69 s on 16 vCPUs (AMD EPYC).", "Together these used 46 vCPU-minutes."]}}